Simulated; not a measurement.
{"formula": "K2Cu2PuSe4", "space_group": "C2/m", "property": "refractive index and optical absorption", "method": {"name": "r²SCAN+rVV10 by independent particles, moved to HSE06's gap, without excitons, local fields, phonons or spin–orbit coupling", "program": "dft", "known_error": "We have no test on magnets, and in our tests on 54 other crystals with direct gaps over 1.2 eV, it missed the refractive index measured below the gap by 3% on average."}, "notes": ["Spin–orbit coupling, which is left out, splits a partly filled f shell, and may change the gap and this spectrum markedly.", "The onsets share the error of HSE06's gap. We have no test on such magnets, and in our tests on four magnetic dioxides of actinides HSE06 missed the measured gap by 0.3 eV on average.", "The remaining notes are on the crystal's structure and ground state.", "A partly filled 5f shell has several states in r²SCAN, and a calculation can end in one that is up to 0.1 eV per atom above the lowest, with another gap and another ranking of the magnetic orders.", "r²SCAN puts the filled 5f levels of plutonium too high and the empty ones too low, so the real gap may be much wider than r²SCAN's.", "r²SCAN+rVV10 can choose the wrong magnetic order, or give one to a crystal that really has none."], "caution": "Some of these results are doubtful; see the notes after them.", "structure": {"cell": {"a": 14.804, "b": 4.072, "c": 7.762, "beta": 109.85}, "sites": [["K", "4i", 0.1347, 0, 0.5623], ["Cu", "4i", 0.3174, 0, 0.0131], ["Pu", "2a", 0, 0, 0], ["Se", "4i", 0.2013, 0, 0.181], ["Se", "4i", 0.479, 0, 0.2391]], "relaxed_in": "r²SCAN+rVV10", "starting_structure": "a calculated one from the Alexandria database"}, "values": {"refractive_index_at_long_wavelengths": 3.01, "electronic_permittivity": 9.03, "refractive_index_at_589_nm": 2.37, "refractive_index_at_589_nm_by_polarisation": {"at 10° from a": 1.99, "at 14° from c": 2.53, "at 11° from b": 2.62}, "birefringence_at_long_wavelengths": 1.018, "birefringence_at_589_nm": 0.632, "abbe_number": null, "onset_of_direct_absorption_at_1_per_μm_eV": 0.85, "onset_above_band_gap_eV": 0.27, "onset_of_direct_absorption_at_10_per_μm_eV": 1.0, "direct_absorption_at_589_nm_per_μm": 6.7, "efficiency_of_an_ideal_solar_cell_0.5_μm_thick_by_direct_absorption_percent": 15.3}, "ground_state": {"method": "r²SCAN+rVV10", "program": "dft", "energy_above_hull_meV_per_atom": 0, "magnetic_order": "antiferromagnetic"}, "notes_on_the_results": {"notes": ["Every transition is moved up by 0.41 eV, which makes the least direct gap 0.61 eV, as in HSE06. The band gap in HSE06 is 0.58 eV, and without phonons nothing is absorbed between the two.", "The transition across r²SCAN+rVV10's least direct gap is forbidden or nearly so: its Kane energy 2|p|²/m is under 0.01 eV. The first transition at that point whose mean Kane energy is 1 eV or more lies 2.75 eV higher.", "Some polarisation reaches 1 per μm at 0.83 eV, and at 1.01 eV all of them do, a spread of 0.18 eV. The first polarisation lies at 18° from a and the last nearly perpendicular to the ab plane, 88° apart.", "Up to 8 eV, the mean ε₂, smoothed by 0.1 eV, has 5 peaks, of which the lowest in energy and the most prominent are 6.0 at 1.1 eV, 6.4 at 1.6 eV, 2.7 at 2.5 eV and 6.5 at 3.9 eV.", "Light of 589 nm lies above the direct gap, so the index there is the real part of a complex one, which we haven't tested and which can change fast with the wavelength. The mean index rises by 0.6102 from 656 to 486 nm, for an Abbe number of 2.3, which doesn't count, since the crystal absorbs at or near those wavelengths.", "Sunlight (AM1.5G) offers 63.5 mA/cm² above the band gap of 0.58 eV, of which a film 500 nm thick on a mirror, with no reflection at its front, absorbs 54.4. With only the radiative loss of a perfect absorber with that gap, a film's efficiency would be 15.3%. That is as uncertain as the absorption near the edge.", "The shift exceeds the gap that it corrects, so the strength of the absorption near the edge is uncertain. Where that absorption is strong, the index is uncertain too, even at long wavelengths. In a magnet one shift for all transitions is crude, and those within an ion's own shell, which colour many such crystals, are missing. With Pu, spin–orbit coupling could lower the edge by anything from almost nothing to about 1.2 eV, and no value from this spectrum is corrected for that. If p, d or f levels of Pu form a band edge, spin–orbit coupling mixes them, which can brighten a weak or forbidden transition, though not one that parity forbids, and can shrink the spread between polarisations. r²SCAN+rVV10 misplaces the f levels of Pu, so the transitions from or to them are unreliable.", "The remaining notes are on the crystal's structure and ground state.", "The ground state's moments on plutonium are the spins alone, without the orbital moments that spin–orbit coupling brings. The real moments on plutonium, and their order, may be quite different, or they may vanish.", "The ground state's band edges weren't searched for again with spin–orbit coupling, so its gap with that may be too wide."]}, "run_times": {"this_property": ["HSE06 single point with band energies, 3 runs (18 atoms, 3×3×3 k-mesh, bands at 7 k-points, spin-polarised): 20 to 30 min each on 32 vCPUs (Intel Xeon), summing to 71 min.", "PBEsol+U single point, 2 runs (18 atoms, 8 k-points, spin-polarised): 26 s to 2.9 min each on 4 vCPUs (Intel Xeon).", "PBEsol+U search for the lowest filling of the orbitals (18 atoms, 8 k-points, spin-polarised, light settings): 6.9 min on 4 vCPUs (Intel Xeon).", "r²SCAN+rVV10 single point with independent-particle optics, 2 runs (18 atoms, 216 k-points, spin-polarised): 6.0 min (1 k-point for the optics, 47 empty bands) and 2.4 h (105 empty bands, k·p interpolation between the k-points) on 16 vCPUs.", "Together these used 78 vCPU-hours."]}}